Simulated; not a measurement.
{"molecule": "CF3CHO", "what": "The cross section and rate for the ionisation of trifluoroacetaldehyde by electrons, with its polarisability, in the gas", "formula": "C2HF3O", "smiles": "FC(F)(F)C=O", "about": "Each species is calculated as one molecule in vacuum, in its lowest form found. Molecules are chosen to fill series, and some have never been made.", "series": ["The ions of aldehydes and ketones, in the gas"], "method": {"structure": "The lowest form found of the neutral, a singlet, from starts that the learned potential OrbMol-v2 proposed. It was relaxed in ωB97X-D3(BJ), in PySCF.", "cross_section": "The binary-encounter-Bethe (BEB) model of Kim and Rudd (Phys. Rev. A 50, 3954), a formula with no fitted constant, on the binding and kinetic energies of Hartree–Fock orbitals from PySCF 2.15.1. Those are in def2-TZVP. The level with the largest share (99%) of the orbital that ωB97X-D3(BJ)'s ion lacks is moved to ωB97M-V's vertical ionisation energy, as is any that lies above that, and the others keep Hartree–Fock's energies, which are often too deep. The rates depend strongly on those levels, so they're rougher than the peak. It's the total over all the ions that a collision gives, but leaves out excitation followed by autoionisation. Orbitals of like energies are listed together.", "on_G₀W₀'s_levels": "The same sum, on ωB97X-D3(BJ)'s orbitals in that basis, with their binding energies from PySCF's G₀W₀ (density-fitted, by analytic continuation), and with no level moved. Each estimates a band of the photoelectron spectrum, without spin–orbit coupling, though beyond about 20 eV a real band often breaks up into satellites. Levels that DFT puts deeper than 40 eV only keep DFT's energies, and are marked so. A level's make-up is Löwdin's, in the free atoms' orbitals.", "dipole_and_polarisability": "ωB97M-V without its VV10 term, in PySCF, with all electrons in x2c-TZVPPall and diffuse functions. The polarisability is the electronic part alone, from the dipole in small static fields."}, "checks_against_measurements": ["On 13 measured peak cross sections of main-group molecules (etchants, CO2 and halides of Si, Ga, Ge and Sn), BEB on Hartree–Fock's levels is off by a mean of 1.54 Å² (20.6%), and it misses the limits that were set beforehand (20% in values, 50% in their differences, and 85% of those with the right sign). Its mean signed error is -9.8%, and its largest is 3.71 Å². Its differences between related molecules are 38% off, and 10 of the 11 that are clearly not zero have the right sign. On those 13, BEB on G₀W₀'s levels is off by 22.7%, and misses the limits too. On 7 more (alcohols, oxides of nitrogen and C2H2), which are too few to judge, the two are off by 12.5% and 20.6%, or 16.1% and 19.5% with a rough value for SiMe4.", "The rates, and the cross sections away from the peak, aren't checked.", "On 240 measured photoelectron bands up to 20 eV, of 50 small closed-shell molecules with no metal (matched in order), G₀W₀ is off by a mean of 0.24 eV (1.6%) and at most 1.0 eV, which passes the limit of 3% that was set beforehand. On 58 measured first bands of closed shells, many with heavy atoms, G₀W₀ is off by a mean of 0.15 eV (1.3%) and at most 0.5 eV, which passes the limit of 3% that was set beforehand. Radicals' aren't checked.", "On 16 measured polarisabilities (of hydrides, halides, three metallocenes and OsO4), ωB97M-V is off by a mean of 0.31 Å³ (3.6%), which passes the limit of 6% that was set beforehand, as do its trends. Its mean signed error is -2.2%, and its largest is 0.93 Å³. Its differences between related molecules are 11% off, and 23 of the 23 that are clearly not zero have the right sign."], "vertical_ionisation_energy_eV": {"ωB97M-V": 11.52, "PBE0-D3(BJ)": 11.38, "r²SCAN-D4": 11.16, "B2GP-PLYP-D3(BJ)": 11.69, "CCSD(T)": 11.67}, "Hartree–Fock_orbitals_[binding_eV,kinetic_eV,electrons]": [[13.1, 62.8, 2, "moved to the ionisation energy"], [15.7, 50.0, 2], [17.8, 73.7, 2], [18.4, 90.0, 4], [18.7, 90.5, 2], [19.2, 69.1, 2], [20.0, 83.4, 4], [21.8, 57.4, 2], [23.1, 74.3, 4], [24.9, 65.0, 2], [28.4, 66.0, 2], [39.6, 74.0, 2], [45.1, 105.0, 4], [47.7, 91.2, 2], [311.8, 436.2, 4], [561.0, 794.5, 2], [717.3, 1013.4, 6]], "BEB_cross_section_Å²": {"12 eV": 0.0284, "15 eV": 0.217, "20 eV": 0.763, "30 eV": 2.79, "50 eV": 5.35, "70 eV": 6.5, "100 eV": 7.06, "200 eV": 6.54, "500 eV": 4.34, "1000 eV": 2.77}, "its_peak": {"eV": 116, "Å²": 7.11}, "BEB_rate_coefficient_for_Maxwellian_electrons_m³_per_s": {"kT = 2 eV": {"value": 3.3e-17, "with_the_methods'_highest_and_lowest_ionisation_energies": [3e-17, 4e-17]}, "kT = 3 eV": {"value": 3.7e-16, "with_the_methods'_highest_and_lowest_ionisation_energies": [3.5e-16, 4.1e-16]}, "kT = 5 eV": {"value": 3.5e-15, "with_the_methods'_highest_and_lowest_ionisation_energies": [3.4e-15, 3.7e-15]}, "kT = 10 eV": {"value": 2.7e-14, "with_the_methods'_highest_and_lowest_ionisation_energies": [2.7e-14, 2.8e-14]}}, "on_G₀W₀'s_levels": {"G₀W₀_levels_[binding_eV,kinetic_eV,electrons,make-up]": [[11.8, 65.2, 2, "66% O 2p"], [15.4, 62.4, 2, "51% O 2p, 24% C 2p"], [15.9, 78.4, 2, "59% F 2p, 21% O 2p"], [15.9, 96.4, 2, "100% F 2p"], [16.5, 86.2, 4, "85% F 2p"], [17.5, 82.0, 4, "84% F 2p"], [17.6, 72.3, 2, "39% O 2p, 39% F 2p"], [19.7, 53.2, 2, "32% C 2p, 27% F 2p"], [21.0, 75.0, 4, "70% F 2p"], [22.6, 67.2, 2, "46% F 2p, 22% C 2p"], [25.3, 66.7, 2, "27% C 2s, 25% F 2p"], [34.1, 74.9, 2, "55% O 2s"], [39.0, 105.4, 4, "82% F 2s"], [40.1, 89.5, 2, "68% F 2s, 21% C 2s", "DFT's"], [285.2, 435.6, 4, "100% C 1s", "DFT's"], [524.3, 793.8, 2, "100% O 1s", "DFT's"], [675.4, 1012.8, 6, "100% F 1s", "DFT's"]], "BEB_cross_section_Å²": {"12 eV": 0.0122, "15 eV": 0.187, "20 eV": 1.1, "30 eV": 3.55, "50 eV": 6.4, "70 eV": 7.62, "100 eV": 8.17, "200 eV": 7.45, "500 eV": 4.89, "1000 eV": 3.11}, "its_peak": {"eV": 110, "Å²": 8.19}, "BEB_rate_coefficient_for_Maxwellian_electrons_m³_per_s": {"kT = 2 eV": 3.4e-17, "kT = 3 eV": 4.3e-16, "kT = 5 eV": 4.4e-15, "kT = 10 eV": 3.4e-14}, "agreement": "Its first level, at 11.77 eV, is 2% above ωB97M-V's vertical ionisation energy. Its peak is 15% above that on Hartree–Fock's levels, and its rate at kT = 3 eV is 18% above theirs."}, "in_ωB97M-V": {"dipole_moment_D": 1.74, "mean_polarisability_Å³": 4.71}, "atoms_in_ωB97X-D3(BJ)_Å": "F 0.000 0.000 0.000; C 0.231 1.078 0.768; F -0.202 2.160 0.100; F -0.460 0.960 1.893; C 1.749 1.211 1.015; O 2.227 1.190 2.107; H 2.335 1.326 0.084", "run_times": ["ωB97X-D3(BJ) relaxations of a neutral species, with its vibrations, and its single points in four functionals and with spin–orbit coupling, and its ions at that structure, its Hartree–Fock orbitals and its dipole in small fields, in PySCF (7 atoms): 366 s on 4 vCPUs (AMD EPYC).", "ωB97X-D3(BJ) single points of a neutral and its cation, with the neutral's Hartree–Fock orbitals and G0W0 levels, in PySCF (7 atoms): 31 s on 4 vCPUs (AMD EPYC)."]}